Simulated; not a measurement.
{"formula": "CaMgSi", "space_group": "Pnma", "property": "relaxed structure and ground state", "method": {"name": "r²SCAN+D3", "program": "dft", "in_general": "The crystal is relaxed with density functional theory in a plane-wave PAW code, using r²SCAN+D3, with spin. That is r²SCAN, a meta-GGA functional, with the D3(BJ) correction for dispersion forces. DFT starts from a learned potential's guess (PET-MAD or PET-OMat) where that lies near the starting structure, and from the starting structure too where the guess goes far. A few collinear magnetic orders are tried wherever a moment survives, and the relaxation keeps the starting symmetry unless such an order lowers it. All this is at 0 K, for perfectly ordered crystals, without zero-point energy, spin–orbit coupling or a Hubbard U. D3 adds an attraction between pairs of atoms, whose strength goes by their elements and their numbers of neighbours. It is used with Becke–Johnson damping and without its three-body term. D4 has one, but its pair terms differ too, since they depend on charges and have other fitted numbers. In the binding between layers, chains or molecules, that difference outweighed the triples in about half of 38 crystals that we compared. For some elements the pairs' strength can change abruptly with the number of neighbours, which put steps of up to 75 meV per atom in the energies of their measured crystals as we scaled the cells. Such steps turned up with Cr, Mn, Fe, Co, Ni, Ge, Mo, Tc, Ru, Pd, In, Sn, W, Re, Tl and Pb, though seldom with some of them."}, "values": {"volume_Å3_per_atom": 22.32, "density_g_per_cm3": 2.29, "formation_energy_eV_per_atom": -0.527, "band_gap_eV": 0.14, "least_direct_gap_eV": 0.14, "magnetic_order": "none"}, "structure": {"cell": {"a": 7.418, "b": 4.401, "c": 8.205}, "sites": [["Ca", "4c", 0.0185, 0.25, 0.1815], ["Mg", "4c", 0.1441, 0.25, 0.5643], ["Si", "4c", 0.2709, 0.25, 0.8863]], "relaxed_in": "r²SCAN+D3", "starting_structure": "a measured one from the Crystallography Open Database", "before_relaxation": {"space_group": "Pnma", "cell": {"a": 7.475, "b": 4.427, "c": 8.315}, "sites": [["Ca", "4c", 0.0194, 0.25, 0.1808], ["Mg", "4c", 0.1442, 0.25, 0.5638], ["Si", "4c", 0.2707, 0.25, 0.8856]]}}, "measured": ["Measured at an unlisted temperature: a = 7.475 Å, b = 4.427 Å and c = 8.315 Å (Whalen et al., Chemistry of Materials, 2010; COD 4000954). The relaxed volume is 2.6% smaller. In the measured cell, the relaxed fractional coordinates put every atom within 0.01 Å of its measured place."], "notes_on_the_results": {"notes": ["Relaxed CaMgSi: space group Pnma, 12 atoms in the primitive cell, 22.32 Å³ per atom, 2.29 g/cm³", "Neighbours: Ca has 5 Si (1 at 3.06, 2 at 3.12 and 2 at 3.18 Å), 6 Mg at 3.26 to 3.47 Å and 2 Ca at 3.71 Å. Mg has 4 Si (2 at 2.72 and 2 at 2.80 Å), 2 Mg at 3.24 Å and 6 Ca at 3.26 to 3.47 Å. Si has 4 Mg (2 at 2.72 and 2 at 2.80 Å) and 5 Ca (1 at 3.06, 2 at 3.12 and 2 at 3.18 Å).", "Formation energy: −0.527 eV per atom, from fcc Ca (space group Fm-3m), hcp Mg (space group P6_3/mmc) and Si (space group Fd-3m).", "Magnetism: no moments survive from a start with parallel spins.", "Band gap (r²SCAN+D3): 0.14 eV, direct, at Γ."]}, "run_times": {"this_calculation": ["r²SCAN+D3 single point, 4 runs (12 atoms): from 10 s (54 k-points, light settings) to 29 s (45 k-points, spin-polarised) on 4 vCPUs (Intel Xeon), summing to 73 s.", "r²SCAN+D3 relaxation (12 atoms, 72 k-points, 5 steps): 11 s on 16 vCPUs (Intel Xeon).", "r²SCAN+D3 single point with band energies (12 atoms, 90 k-points, bands at 120 k-points): 13 s on 16 vCPUs (AMD EPYC).", "r²SCAN+D3 single point with band energies, 2 runs (12 atoms, 90 k-points): 12 s (bands at 4 k-points) and 21 s (bands at 32 k-points) on 4 vCPUs (Intel Xeon).", "s-dftd3, D3 dispersion energies at several volumes (12 atoms): 1 s on 4 vCPUs (Intel Xeon).", "Together these used 14 vCPU-minutes."]}}